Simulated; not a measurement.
{"formula": "Y2NiIr4Si3", "space_group": "P-4m2", "property": "surface energy and work function", "of": {"face": "(0 0 1)", "terminations": ["Si, with 2 Ir at 1.29 Å beneath it as cut", "Y, with Ir at 1.12 Å beneath it as cut"]}, "method": {"name": "r²SCAN on a slab", "program": "dft", "known_error": "In our r²SCAN tests on four faces of Fe and Ni, work functions were 0.25 to 1.0 eV too low, and Fe's mean surface energy matched measurement; other magnets' are untested."}, "notes": ["The slab was started in the crystal's magnetic order, and no other was tried at the face.", "The surface stress is rough: in our test on one face of a metal, it went from 0.8 to 1.9 N/m with the mesh and the thickness.", "The moments are sizes, for each element's outermost atoms, however deep those lie. Each is within a sphere whose radius is about 0.4 of its atom's shortest bond, so a change in that bond at the face changes the value by that alone.", "The cut breaks 24.1 Y–Ir (3.23 Å), 24.1 Y–Si (3.13 Å) and 6.0 Ir–Si (2.35 Å) bonds per nm², for the two new faces together.", "The slab's two sides differ, so its energy and stress are their means, and any pair of numbers is in the order of the terminations.", "The slab is bare and stoichiometric. A learned potential (PET-OMat) chose its cut and starting positions, from which r²SCAN relaxed it, with its middle held. A reconstruction may have been missed, and no other thickness was tried.", "The values leave out spin–orbit coupling."], "caution": "The crystal's structure or ground state is in some doubt; see the notes after the results.", "structure": {"cell": {"a": 4.078, "c": 9.885}, "sites": [["Y", "2g", 0, 0.5, 0.2461], ["Ni", "1a", 0, 0, 0], ["Ir", "1c", 0.5, 0.5, 0.5], ["Ir", "1d", 0, 0, 0.5], ["Ir", "2g", 0, 0.5, 0.8674], ["Si", "1b", 0.5, 0.5, 0], ["Si", "2g", 0, 0.5, 0.63]], "relaxed_in": "r²SCAN", "starting_structure": "a calculated one from the Alexandria database", "slab": {"atoms": 20, "thickness_A": 19.8, "surface_cell": {"a": 4.08, "b": 4.08, "gamma": 90.0}}}, "values": {"mean_surface_energy_J_per_m2": 1.88, "work_function_eV": [4.97, 2.74], "mean_tensile_surface_stress_averaged_over_directions_N_per_m": 1.3, "outer_atoms_move_out_from_slab_middle_A": [{"Si": -0.12}, {"Y": -0.22}], "moment_within_spheres_of_topmost_atoms_μB": [{"Ni": 0.49}, {"Ni": 0.42}], "their_moment_within_spheres_in_the_crystal_μB": [{"Ni": 0.4}, {"Ni": 0.4}]}, "ground_state": {"method": "r²SCAN", "program": "dft", "energy_above_hull_meV_per_atom": 32, "magnetic_order": "antiferromagnetic", "kind_of_order_is_decided_in_this_method": false}, "notes_on_the_results": {"notes": ["The remaining notes are on the crystal's structure and ground state.", "The magnetic order is undecided, since the lowest states are too close to rank with confidence. DFT often gives a metal weak moments that the real one lacks, so this one's may not be real."]}, "run_times": {"this_property": ["The learned potential PET-OMat, first guess at the structure, which DFT may not use (20 atoms): 12 s on 4 vCPUs (AMD EPYC).", "The learned potential PET-OMat, screening and relaxations of candidate slabs, 4 runs: from 38 s (at most 96 atoms, 1 face) to 2.6 min (at most 116 atoms, 3 faces) on 16 vCPUs, summing to 6.2 min.", "r²SCAN relaxation in a fixed cell (100 atoms, 14 k-points, spin-polarised, cell with vacuum, 6 steps): 4.5 min on 32 vCPUs (AMD EPYC).", "r²SCAN relaxation in a fixed cell, 2 runs (spin-polarised, cell with vacuum): 41 s (20 atoms, 81 k-points, 4 steps) and 8.6 min (60 atoms, 18 k-points, 8 steps) on 16 vCPUs (AMD EPYC).", "r²SCAN single point, 6 runs (spin-polarised): from 95 s (20 atoms, 196 k-points, cell with vacuum) to 20 min (100 atoms, 30 k-points, cell with vacuum) on 16 vCPUs (Intel Xeon), summing to 48 min.", "Together these used 19 vCPU-hours.", "These runs were for 3 cuts of its faces together."]}}